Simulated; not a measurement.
{"formula": "RbNi(CN)2Cl", "space_group": "I4/mmm", "property": "altermagnetism and spin splitting", "method": {"name": "r²SCAN", "program": "dft", "known_error": "Its classing of a given order agreed with a second analysis for all 137 antiferromagnets in our tests, so it is as sure as the calculated order and structure."}, "notes": ["The remaining notes are on the crystal's structure and ground state.", "r²SCAN can choose the wrong magnetic order, or give one to a crystal that really has none."], "caution": "The crystal's structure or ground state is in some doubt; see the notes after the results.", "values": {"is_altermagnet": false, "largest_spin_moment_within_a_sphere_μB": 1.61}, "structure": {"cell": {"a": 7.054, "c": 10.958}, "sites": [["Rb", "4d", 0, 0.5, 0.25], ["Ni", "2a", 0, 0, 0], ["Ni", "2b", 0, 0, 0.5], ["C", "8h", 0.1827, 0.1827, 0], ["N", "8h", 0.2991, 0.2991, 0], ["Cl", "4e", 0, 0, 0.2745]], "relaxed_in": "r²SCAN", "starting_structure": "a calculated one from the Materials Project"}, "ground_state": {"method": "r²SCAN", "program": "dft", "energy_above_hull_meV_per_atom": 178, "magnetic_order": "antiferromagnetic"}, "notes_on_the_results": {"notes": ["In the calculated order, spins are opposed in half of the Ni2–Ni2 pairs at 7.05 Å and in half at 7.41 Å. An element's sites are numbered as they come in the structure. The real crystal's pattern can be another.", "It isn't an altermagnet, since a translation takes one spin's atoms to the other's, which makes the two spins' bands the same at every k-point. None of the orders that were searched is one.", "The remaining notes are on the crystal's structure and ground state.", "Without a U, the gap in r²SCAN of a compound with moments on an open d shell can be several times too narrow."]}}